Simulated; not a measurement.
{"formula": "Cs8CmO6", "space_group": "P-1", "property": "orbital make-up of the electronic states", "method": {"name": "r²SCAN+rVV10, with Löwdin's projections of the states", "program": "our DFT code", "known_error": "In our tests on 61 crystals, our DFT code and VASP agreed within 0.05 eV on a centre and 1 point on a share nine times in ten, but another choice of orbitals often changes a share by 10 to 60% of itself, and typically moves a centre by 0.1 eV, or by 0.3 for an early metal's d and 0.7 for a metal's p."}, "notes": ["Our DFT code projects the states on free atoms' orbitals, made orthogonal by Löwdin's method, and our own script averages over energy, so counts and shares are approximate.", "A shell's centre is the mean energy of the middle 80% of its filled states, over all its element's atoms, and its marks are the means around their 10% and 90% points. Its count includes its share of the bonds, so a formally empty shell has one too.", "What a shell has below the lowest energy that is counted, as in the 2s bands of N, O and F, is left out, so its count can be short.", "Energies are from the valence-band top, and states are counted down to −12 eV, or −17 for Cs 5p. A shell may have gaps between its marks, so its centre is a mean and needn't be a level. Weight in a distant band can pull a mark far out, and the centre too.", "In reality the 5f states of Cm are much changed by spin–orbit coupling and by correlation, which are left out, so their figures are only a rough guide.", "The shares of the highest filled and the lowest empty state are means over any states that are degenerate with them. Those within 0.3 eV can differ, since a flatter band nearby can outweigh that state.", "The rest of the states lies in shells that aren't named, such as most elements' outer s, or in no orbital, as between the atoms. Most metals' empty p shells aren't projected on, so their neighbours' counts and shares take in part of that weight.", "The empty d shell of Cs isn't projected on, so the other atoms' shares take in part of that weight.", "The d shell of Cm is wide enough to take in part of the neighbours' states, so its weight in the filled states can be too high.", "These states are calculated without spin–orbit coupling, which would split Cs 5p.", "The remaining notes are on the crystal's structure and ground state.", "Nearly all the compounds of Cm from which the hull is built are copies of like elements' compounds, so a missing competing phase is likelier than usual.", "A partly filled 5f shell has several states in r²SCAN, and a calculation can end in one that is up to 0.1 eV per atom above the lowest, with another gap and another ranking of the magnetic orders. An order of the 5f electrons can distort a crystal far more here than it really does: in our tests it strained a cubic one by 3.5%.", "The ground state's moments on curium are the spins alone, without the orbital moments that spin–orbit coupling brings. The real moments on curium, and their order, may be quite different, or they may vanish.", "r²SCAN puts the filled 5f levels of curium too high and the empty ones too low, so the real gap may be much wider than r²SCAN's, as it was by 1.5 to 2 eV in our tests of three dioxides.", "r²SCAN+rVV10 can choose the wrong magnetic order, or give one to a crystal that really has none."], "caution": "The crystal's structure or ground state is in some doubt; see the notes after the results.", "values": {"filled_shells": {"Cs 5p": {"electrons_per_atom": 5.9, "centre_eV": -9.09, "lower_mark_eV": -10.0, "upper_mark_eV": -8.0}, "Cm 6d": {"electrons_per_atom": 1.5, "centre_eV": -2.09, "lower_mark_eV": -5.7, "upper_mark_eV": -1.2}, "Cm 5f": {"electrons_per_atom": 6.9, "centre_eV": -1.63, "lower_mark_eV": -2.7, "upper_mark_eV": -0.3}, "O 2p": {"electrons_per_atom": 5.2, "centre_eV": -1.47, "lower_mark_eV": -2.8, "upper_mark_eV": -0.7}}, "shares_within_0.3_eV_of_the_valence_band_top_percent": {"O 2p": 56, "Cm 5f": 36, "the rest": 8}, "shares_within_0.3_eV_of_the_conduction_band_bottom_percent": {"O 2p": 45, "Cm 5f": 41, "the rest": 14}, "shares_of_the_highest_filled_state_percent": {"O 2p": 58, "Cm 5f": 35, "the rest": 7}, "shares_of_the_lowest_empty_state_percent": {"Cm 5f": 39, "O 2p": 38, "the rest": 23}, "other_spins_edge_below_the_valence_band_top_eV": 0.71, "other_spins_edge_above_the_conduction_band_bottom_eV": 0.45, "top_and_bottom_have_opposite_spins": false}, "structure": {"cell": {"a": 7.158, "b": 7.186, "c": 10.037, "alpha": 110.74, "beta": 90.11, "gamma": 119.87}, "sites": [["Cs", "2i", 0.1017, 0.5502, 0.3168], ["Cs", "2i", 0.2391, 0.1324, 0.6822], ["Cs", "2i", 0.3275, 0.655, 0], ["Cs", "2i", 0.4475, 0.2053, 0.3086], ["Cm", "1a", 0, 0, 0], ["O", "2i", 0.0504, 0.8452, 0.1651], ["O", "2i", 0.199, 0.9123, 0.8654], ["O", "2i", 0.3128, 0.3736, 0.1642]], "relaxed_in": "r²SCAN+rVV10", "starting_structure": "a guess, made by putting other elements into another crystal's structure, with its cell estimated from like compounds, by learned potentials and a fit to DFT's volumes"}, "ground_state": {"method": "r²SCAN+rVV10", "program": "our DFT code", "energy_above_hull_meV_per_atom": 38, "magnetic_order": "ferromagnetic", "kind_of_order_is_decided_in_this_method": false}, "notes_on_the_results": {"notes": ["The highest energy at which Cs 5p holds most of the states is −7.80 eV, and the next band begins 4.50 eV above that.", "The remaining notes are on the crystal's structure and ground state.", "The crystal's relaxation began in space group R-3 with 15 atoms in the primitive cell, and didn't keep that symmetry.", "The magnetic order is undecided, since the lowest states are too close to rank with confidence. The spins lie 7.2 Å or more apart and hardly couple, so they would be paramagnetic at all but the lowest temperatures."]}, "run_times": {"this_property": ["Our DFT code, r²SCAN+rVV10 single point with density of states (15 atoms, 100 k-points, 540-point k-mesh for the density of states, spin-polarised): 2.9 min on 16 vCPUs (Intel Xeon)."]}}